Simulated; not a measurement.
{"film": "amorphous InGaZnO₄", "defect": "one H in an oxygen vacancy", "method": "Plane-wave PAW DFT in VASP 6.6.1, with the potentials In_d, Ga_d_GW, Zn, O and H, at 450 eV, in a periodic amorphous cell of about 72 metal atoms, made self-consistent at the one k-point (¼, ¼, ¼). Each run begins with a rough one in PBEsol, which in a charged cell gives a BRMIX warning, as it starts from neutral atoms. Every run is a single point at a structure that r²SCAN relaxed in our DFT code, in a cell that a learned potential had quenched. A defect's structure is a minimum from a search about one site. It needn't be the lowest there, nor its charge the stable one. The cell has one defect for about 100 O, and a uniform background cancels any charge. Its O are matched to the perfect film's by the least movement, which also names any vacant site, and a distance from the defect is from the nearest of that site and its H. r²SCAN and LAK are meta-GGAs, and HSE06 is a screened hybrid. A quadrupole coupling, as NMR sees it, is C_Q = eQV_zz/h, where V_zz is the largest principal value in size of the electric field gradient at the nucleus, with the atoms at rest and no spin. η is that tensor's asymmetry, from 0 to 1, and near 1 the sign of C_Q means little. Q is 2.85783 for ²H, −25.58 for ¹⁷O, 772 for ¹¹⁵In, 107 for ⁷¹Ga and 122 for ⁶⁷Zn, in mb (Pyykkö, Mol. Phys. 116, 1328, 2018), the last good to 8%. The cores are frozen, so their polarisation is left out. The atoms described are any H, any hydroxyl's O, the nearest metal to any H on metal and, where electrons are trapped, the nearby metal or pair of metals whose spheres gain most s electrons in r²SCAN. Beside an H, those must also match the metals that hold the electrons in our DFT code. If that leaves no O or no metal, the most changed one is added, which is that within 4 Å whose 1s level the defect moves most, up or down. In, Ga and Zn count as bonded to O within 2.65, 2.35 and 2.5 Å, and to H within 2.45, 2.2 and 2.25, and H to O within 1.3.", "film's_making": "The film is modelled by 8 cubic, periodic and stoichiometric cells of 168 atoms, with no surface and no hydrogen of their own. A learned potential cooled each from a melt, at 10 K/ps from 1,900 to 700 K, at no pressure. r²SCAN relaxed the cells to zero pressure, though a cube keeps a shear stress of about 1 GPa, and aged them: it put a vacancy (neutral, and +2) or a proton at each O, or a hydride beside each metal atom, relaxed, undid that and relaxed again, and kept any form that was over 0.04 eV lower with no O–O or metal–metal bond. A wider search can still find lower ones. A sputtered or ALD film isn't made so, and its structure may differ.", "known_errors": "Against PySCF's r²SCAN with all electrons in 11 small molecules, the gradients at In, Ga and Zn were on average 10 to 12% too small with the usual potentials, and 2 to 4% with semicore ones, which free the next s and p shells. With either they were about 4% too small at O, and 3% too large at H. In four cells of amorphous InGaZnO₄, semicore potentials raised In's by 10%, Ga's by 9% and Zn's by 4%. No value here is corrected for that. In five defects' cells with the usual potentials, a cutoff of 600 eV or four k-points moved an element's in r²SCAN by under 1% on average. No larger cell was tried, and no second code has repeated a film.", "lab_check": "Against seven measured couplings of Zn, Ga and O in crystalline oxides and hydroxides, r²SCAN's median miss was 20%, which misses our bar of 15%, LAK's 20% and HSE06's 18%. r²SCAN's were 20 to 26% too small at three Ga, 43% at the one Zn, and up to 17% too large at three O. With semicore potentials, which we tried afterwards, its median miss was 18%. We found none at In or H, or in a film.", "series": "Quadrupole couplings: single H atoms in oxygen vacancies in amorphous InGaZnO₄", "cell": {"name": "cell 4, site 162", "atoms_with_no_defect": "In24 Ga24 Zn24 O96", "side_Å": 12.96, "film's_density_g/cm³": 5.84}, "charge": "+1", "hydrogen_is": "H on metal", "metals_about_the_vacant_site_in_the_perfect_film": "InGaZn", "atoms_within_4_Å_of_the_defect_or_described_below,_by_their_numbers_in_this_cell,_xyz_in_Å": "the vacant site: 0.30 0.19 0.23; H 167: 0.00 0.00 0.00; Ga 26: -1.15 0.14 -1.15; Zn 56: 0.28 -1.74 0.55; In 6: 0.15 1.53 2.28; O 78: 1.76 -1.30 1.75; O 128: 1.38 -1.71 -1.38; O 159: 0.63 2.77 0.59; O 112: -0.79 1.76 -1.85; O 148: -1.65 -1.48 1.50; Ga 27: 0.82 2.45 -1.24; O 79: -2.85 0.08 -0.40; O 86: -1.34 -1.22 -2.36; Ga 28: 2.37 -0.26 -1.99; O 157: -1.93 1.57 1.96; O 74: 2.34 1.54 2.23; In 12: 3.33 -0.02 1.22; O 95: 1.87 1.45 -2.36; Ga 41: -2.97 0.03 1.56; O 98: -0.57 -3.38 -0.10; O 119: -0.06 -0.08 3.64; O 101: 3.73 -0.08 -0.76; Ga 46: 1.53 -1.22 3.57; In 11: -0.43 -3.09 -2.31; Zn 58: -3.17 -1.52 -1.81; Zn 57: 2.41 3.34 1.42", "nuclei": [{"nucleus": "²H of atom 167", "is": "an H on metal", "neighbours_(and_how_many_O_each_metal_has)": "Ga at 1.63 Å (3 O), Zn at 1.84 Å (4 O); nearest O at 2.60 and 2.67 Å", "C_Q_MHz": {"r²SCAN": 0.057, "LAK": 0.059, "HSE06": 0.058}, "η": {"r²SCAN": 0.47, "LAK": 0.46, "HSE06": 0.48}}, {"nucleus": "¹⁷O of atom 78", "is": "the most changed O within 4 Å", "neighbours_(and_how_many_O_each_metal_has)": "Ga at 1.84 Å (4 O), Zn at 1.95 Å (4 O), In at 2.09 Å (5 O)", "from_the_defect_Å": 2.58, "in_the_perfect_film": "Ga at 1.85 Å (4 O), Zn at 2.05 Å (5 O), In at 2.16 Å (5 O), Zn at 2.23 Å (4 O)", "moved_from_there_Å": 0.43, "in_the_perfect_film_in_r²SCAN": {"C_Q_MHz": 2.26, "η": 0.77}, "C_Q_MHz": {"r²SCAN": 5.25, "LAK": 4.94, "HSE06": 5.4}, "η": {"r²SCAN": 0.35, "LAK": 0.38, "HSE06": 0.32}}, {"nucleus": "⁷¹Ga of atom 26", "is": "the nearest metal to an H on metal", "neighbours": "O at 1.81, 1.83 and 1.86 Å; H at 1.63 Å; nearest metal Zn at 2.69 Å", "from_the_defect_Å": 1.63, "in_the_perfect_film": "O at 1.81, 1.85, 1.86 and 1.87 Å; nearest metal Zn at 2.71 Å", "moved_from_there_Å": 0.16, "in_the_perfect_film_in_r²SCAN": {"C_Q_MHz": -12.4, "η": 0.58}, "C_Q_MHz": {"r²SCAN": -13.2, "LAK": -13.0, "HSE06": -13.6}, "η": {"r²SCAN": 0.2, "LAK": 0.2, "HSE06": 0.19}}], "other_atoms_within_4_Å": {"columns": "the atom (and its neighbours), its distance from the defect in Å, C_Q in MHz in the perfect film in r²SCAN, the same here in r²SCAN, LAK and HSE06, and η here in r²SCAN", "rows": ["Zn 56 (4 O and 1 H, was 5 O) 1.84 -23.8 -21.4 -21.7 -22.1 0.44", "In 6 (5 O, was 6 O) 2.45 131 249 247 262 0.27", "O 128 (InGa2Zn) 2.60 2.96 3.23 3.06 3.40 0.75", "O 159 (InGaZn, was InGa2Zn) 2.63 -2.45 -3.53 -3.39 -3.65 0.92", "O 112 (InGa2) 2.67 5.23 5.46 5.04 5.67 0.25", "O 148 (InGa2Zn) 2.68 -2.04 -1.63 -1.60 -1.65 0.87", "Ga 27 (4 O) 2.75 -19.3 -17.2 -17.2 -18.0 0.49", "O 79 (InGa2Zn) 2.88 3.52 3.56 3.33 3.72 0.73", "O 86 (InGaZn) 2.98 -3.99 -3.73 -3.50 -3.89 0.86", "Ga 28 (4 O) 3.07 20.0 18.6 18.4 19.1 0.36", "O 157 (In2Ga) 3.14 5.27 5.62 5.23 5.88 0.42", "O 74 (In2Zn2) 3.16 -1.96 1.51 1.47 1.59 0.92", "In 12 (5 O) 3.19 -253 -217 -214 -232 0.74", "O 95 (Ga2Zn) 3.28 6.09 6.13 5.72 6.30 0.21", "Ga 41 (5 O) 3.35 9.1 9.7 -9.8 -10.3 0.99", "O 98 (In2GaZn) 3.43 0.80 0.57 0.47 0.66 0.90", "O 119 (In3Ga) 3.44 -1.73 -2.30 -2.17 -2.40 0.92", "O 101 (InGaZn) 3.58 4.89 5.00 4.71 5.17 0.62", "Ga 46 (4 O) 3.83 26.3 28.2 28.5 29.5 0.42", "In 11 (6 O) 3.88 -109 -98 -96 -102 0.59", "Zn 58 (4 O) 3.95 27.3 28.6 29.1 29.1 0.48", "Zn 57 (4 O) 3.98 16.7 19.9 20.4 20.2 0.41"]}, "run_times": ["r²SCAN ground state, with core levels and field gradients, in VASP, 2 runs (168 atoms): 620 to 1,881 s each on 16 vCPUs (AMD EPYC, Intel Xeon).", "LAK ground state, with core levels and field gradients, in VASP (168 atoms): 535 s on 16 vCPUs (Intel Xeon).", "HSE06 ground state, with core levels and field gradients, in VASP (168 atoms): 3,319 s on 16 vCPUs (AMD EPYC)."]}